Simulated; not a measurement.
{"formula": "SrIrPtGe2", "space_group": "P4/nmm", "property": "electric field gradients and quadrupole couplings", "method": {"name": "r²SCAN", "program": "our DFT code", "known_error": "These runs use's own PAW data, which differ from the ground state's."}, "notes": ["The gradients are for atoms at rest. Vzz is the tensor's principal value of largest size. A coupling is the size of eQVzz/h, for the isotope's tabulated quadrupole moment Q (Stone, IAEA, INDC(NDS)-0833, 2021). A site's number counts its element's sites in the structure's order.", "Spin–orbit coupling is left out, which can move the gradients at and beside Ir and Pt. In our tests it moved some heavy elements' by next to nothing, and Bi's in Bi₂Se₃ by over half.", "We haven't compared a gradient at Pt with measurement, so the known error doesn't cover it."], "caution": "Some of these results are doubtful; see the notes after them.", "values": {"sites": {"Sr": {"Vzz_1e21_V_per_m2": 0.72, "asymmetry": 0.0, "isotope": "87Sr", "quadrupole_coupling_size_MHz": 5.34, "highest_NQR_line_MHz": 0.89}, "Ir": {"Vzz_1e21_V_per_m2": 8.17, "asymmetry": 0.0, "Vzz_axis": "along c", "isotope": "191Ir", "quadrupole_coupling_size_MHz": 161, "highest_NQR_line_MHz": 80.6}, "Pt": {"Vzz_1e21_V_per_m2": -8.5, "asymmetry": 0.0}, "Ge1": {"Vzz_1e21_V_per_m2": -9.13, "asymmetry": 0.0, "isotope": "73Ge", "quadrupole_coupling_size_MHz": 43.3, "highest_NQR_line_MHz": 7.21}, "Ge2": {"Vzz_1e21_V_per_m2": -2.04, "asymmetry": 0.0, "isotope": "73Ge", "quadrupole_coupling_size_MHz": 9.66, "highest_NQR_line_MHz": 1.61}}}, "structure": {"origin_choice": 2, "cell": {"a": 4.291, "c": 10.394}, "sites": [["Sr", "2c", 0.25, 0.25, 0.251], ["Ir", "2a", 0.75, 0.25, 0], ["Pt", "2c", 0.25, 0.25, 0.6276], ["Ge", "2b", 0.75, 0.25, 0.5], ["Ge", "2c", 0.25, 0.25, 0.8768]], "relaxed_in": "r²SCAN", "starting_structure": "a guess, made by putting other elements into another crystal's structure, and relaxing or resizing it with learned potentials"}, "ground_state": {"method": "r²SCAN", "program": "our DFT code", "energy_above_hull_meV_per_atom": 0, "magnetic_order": "none"}, "repeats": [{"of": "a calculation of field gradients", "report": ["Electric field gradients at Ir, by VASP in r²SCAN, for the crystal at rest. Vzz is the tensor's principal value of largest size, in 10²¹ V/m², and η its asymmetry. C_Q is the size of eQVzz/h, for ¹⁹¹Ir, which has spin 3/2 and Q = +816 mb. Every atom is held where it was in our DFT code's calculation of the field gradients.", "Ir: Vzz = +17.8 along c and η = 0, so ¹⁹¹Ir has C_Q = 350 MHz and its NQR line at 175 MHz.", "Vzz at other sites: Sr +0.77, Pt −8.29, Ge1 −8.43, Ge2 −1.79.", "Spin–orbit coupling is left out, which can move the gradients at and beside Ir and Pt.", "The number of sites follows from the structure, which the repeat holds, so it isn't checked.", "In our repeats of about 150 crystals, VASP's gradients of over 10²¹ V/m² at Os to Hg differed in size from those of our DFT code by a median 19%, and were the larger four times in five."]}], "notes_on_the_results": {"notes": ["By Löwdin's projections in our DFT code, Ir's d orbitals hold 8.10 electrons, and dxy + dx²−y² − (dxz + dyz)/2 − dz² is −0.26, with z along the axis of Vzz. These counts move charge from anions to cations, so they compare only between sites with like neighbours, and to about 0.03 electron. A positive imbalance makes Vzz more positive, but uneven p orbitals, which aren't counted, often outweigh it.", "The gradient at Pt is what is left of large parts that cancel.", "The gradient at Ir is less sure than the known error says.", "At Sr, Pt, Ge1 and Ge2, a coarser mesh of k-points may change the gradient by up to a quarter, or by 0.04 × 10²¹ V/m² where it is small."]}, "run_times": {"this_property": ["Our DFT code, r²SCAN single point with electric field gradients (10 atoms, 2,048 k-points): 3.0 min on 4 vCPUs (Intel Xeon).", "Our DFT code, r²SCAN single point with electric field gradients on a coarser k-mesh as a check (10 atoms, 968 k-points): 28 s on 4 vCPUs (Intel Xeon).", "Our DFT code, r²SCAN single point (10 atoms, 486 k-points): 28 s on 4 vCPUs (AMD EPYC).", "Together these used 16 vCPU-minutes."]}}